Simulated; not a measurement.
{"formula": "TlHS4", "space_group": "P-1", "property": "effective masses", "method": {"name": "r²SCAN+rVV10 without spin–orbit coupling or phonons, as the bare bands' conductivity masses, averaged over each edge's carriers at 300 K", "program": "The DFT code and BoltzTraP2 26.3.1", "known_error": "In our tests against HSE06 with spin–orbit coupling, r²SCAN's mean masses were 8% off for the electrons of 12 semiconductors and 13% off for the holes of nine, which were mostly too light."}, "notes": ["A carrier's mass is the harmonic mean over directions.", "The distance to the next band is the least at one k-point, among the states within 0.1 eV of the edge.", "Spin–orbit coupling on its heavy atoms can change the masses markedly.", "Coordinates of k are in the reciprocal axes of the conventional cell.", "The remaining notes are on the crystal's structure and ground state.", "The gap in r²SCAN+rVV10 is typically 20 to 30% too narrow, by our tests."], "caution": "Some of these results are doubtful; see the notes after them.", "values": {"electron_mass_mₑ": 0.81, "electron_masses_by_direction_mₑ": {"at 19° from [1−11]": 0.44, "at 30° from [1−1−1]": 1.1, "at 13° from [11−1]": 2.0}, "electron_mass_within_layers_mₑ": 0.87, "electron_density_of_states_mass_mₑ": 0.92, "effective_density_of_conduction_states_at_300_K_per_cm3": 2.2e+19, "conduction_bottom_at": "Γ", "distance_to_the_next_conduction_band_eV": 0.84, "hole_mass_mₑ": 1.6, "hole_masses_by_direction_mₑ": {"at 20° from [1−11]": 0.77, "at 28° from the normal to the ac plane": 3.0, "at 12° from [11−1]": 3.7}, "hole_mass_within_layers_mₑ": 1.7, "hole_density_of_states_mass_mₑ": 3.0, "effective_density_of_valence_states_at_300_K_per_cm3": 1.3e+20, "valence_top_at": "near k = (0.52, 0.42, −0.1)", "distance_to_the_next_valence_band_eV": 0.3}, "structure": {"cell": {"a": 5.842, "b": 6.462, "c": 9.324, "alpha": 79.46, "beta": 77.22, "gamma": 57.38}, "sites": [["Tl", "2i", 0.2651, 0.274, 0.2931], ["H", "2i", 0.0992, 0.8444, 0.142], ["S", "2i", 0.1781, 0.1652, 0.6396], ["S", "2i", 0.3116, 0.8676, 0.0606], ["S", "2i", 0.4119, 0.3198, 0.6265], ["S", "2i", 0.3812, 0.4268, 0.828]], "relaxed_in": "r²SCAN+rVV10", "starting_structure": "a calculated one from the Alexandria database"}, "ground_state": {"method": "r²SCAN+rVV10", "program": "dft", "energy_above_hull_meV_per_atom": 49, "magnetic_order": "none"}, "notes_on_the_results": {"notes": ["HSE06 puts the valence top at zone-boundary point k = (0, 0.5, 0), so the holes' masses may differ from these.", "The remaining notes are on the crystal's structure and ground state.", "The crystal's relaxation moved far from the starting structure."]}, "run_times": {"this_property": ["r²SCAN+rVV10 single point with band energies, 5 runs (12 atoms, 40 k-points): from 9 s (bands at 267 k-points) to 23 s (bands at 320 k-points) on 16 vCPUs (Intel Xeon), summing to 75 s.", "r²SCAN+rVV10 single point with band energies (12 atoms, 40 k-points, bands at 1 k-point): 11 s on 4 vCPUs (Intel Xeon).", "BoltzTraP2, band interpolation and Boltzmann transport (12 atoms, 3 bands, 619 irreducible k-points): 7 s on 4 vCPUs (AMD EPYC).", "Together these used 21 vCPU-minutes."]}}